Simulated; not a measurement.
{"formula": "C12H16Br2O2", "space_group": "P-1", "property": "orbital make-up of the electronic states", "method": {"name": "r²SCAN+rVV10, with Löwdin's projections of the states", "program": "our DFT code", "known_error": "In our tests on 61 crystals, our DFT code and VASP agreed within 0.05 eV on a centre and 1 point on a share nine times in ten, but another choice of orbitals often changes a share by 10 to 60% of itself, and typically moves a centre by 0.1 eV, or by 0.3 for an early metal's d and 0.7 for a metal's p."}, "notes": ["Our DFT code projects the states on free atoms' orbitals, made orthogonal by Löwdin's method, and our own script averages over energy, so counts and shares are approximate.", "A shell's centre is the mean energy of the middle 80% of its filled states, over all its element's atoms, and its marks are the means around their 10% and 90% points. Its count includes its share of the bonds, so a formally empty shell has one too.", "What a shell has below the lowest energy that is counted, as in the 2s bands of N, O and F, is left out, so its count can be short.", "Energies are from the valence-band top, and states are counted down to −12 eV. A shell may have gaps between its marks, so its centre is a mean and needn't be a level. Weight in a distant band can pull a mark far out, and the centre too.", "The shares of the highest filled and the lowest empty state are means over any states that are degenerate with them. Those within 0.3 eV can differ, since a flatter band nearby can outweigh that state.", "The rest of the states lies in shells that aren't named, such as most elements' outer s, or in no orbital, as between the atoms.", "These states are calculated without spin–orbit coupling, which would split Br 4p.", "The remaining notes are on the crystal's structure and ground state.", "In a crystal of molecules, the gap in r²SCAN+rVV10 was typically 35 to 45% narrower than by G₀W₀ in our tests."], "values": {"filled_shells": {"C 2p": {"electrons_per_atom": 2.8, "centre_eV": -4.52, "lower_mark_eV": -8.4, "upper_mark_eV": -2.0}, "H 1s": {"electrons_per_atom": 0.7, "centre_eV": -4.58, "lower_mark_eV": -9.0, "upper_mark_eV": -2.1}, "O 2p": {"electrons_per_atom": 4.5, "centre_eV": -3.3, "lower_mark_eV": -6.5, "upper_mark_eV": -0.1}, "Br 4p": {"electrons_per_atom": 5.1, "centre_eV": -1.8, "lower_mark_eV": -4.8, "upper_mark_eV": -0.9}}, "shares_within_0.3_eV_of_the_valence_band_top_percent": {"O 2p": 58, "C 2p": 27, "Br 4p": 10, "H 1s": 2, "the rest": 3}, "shares_within_0.3_eV_of_the_conduction_band_bottom_percent": {"C 2p": 42, "O 2p": 23, "Br 4p": 21, "H 1s": 4, "the rest": 11}, "shares_of_the_highest_filled_state_percent": {"O 2p": 57, "C 2p": 29, "Br 4p": 8, "H 1s": 2, "the rest": 3}, "shares_of_the_lowest_empty_state_percent": {"C 2p": 41, "O 2p": 21, "Br 4p": 21, "H 1s": 5, "the rest": 12}}, "structure": {"cell": {"a": 5.704, "b": 7.035, "c": 15.638, "alpha": 77.29, "beta": 80.4, "gamma": 82.03}, "sites": [["C", "2i", -0.0018, 0.2323, 0.1234], ["C", "2i", 0.0093, 0.3581, 0.2661], ["C", "2i", 0.141, 0.3075, 0.1798], ["C", "2i", 0.149, 0.4295, 0.324], ["C", "2i", 0.1774, 0.2842, 0.4119], ["C", "2i", 0.1867, 0.1481, 0.055], ["C", "2i", 0.2068, 0.9803, 0.3477], ["C", "2i", 0.3023, 0.3787, 0.4681], ["C", "2i", 0.3088, 0.9707, 0.252], ["C", "2i", 0.3255, 0.0901, 0.3978], ["C", "2i", 0.3674, 0.1604, 0.1863], ["C", "2i", 0.4281, 0.1204, 0.0918], ["H", "2i", 0.0001, 0.25, 0.4462], ["H", "2i", 0.051, 0.5656, 0.34], ["H", "2i", 0.1002, 0.8831, 0.8326], ["H", "2i", 0.1339, 0.6554, 0.9056], ["H", "2i", 0.1389, 0.0102, 0.0453], ["H", "2i", 0.1972, 0.2484, -0.0093], ["H", "2i", 0.1945, 0.8889, 0.2274], ["H", "2i", 0.2066, 0.5203, 0.4768], ["H", "2i", 0.3257, 0.4628, 0.2895], ["H", "2i", 0.3125, 0.2852, 0.5333], ["H", "2i", 0.3374, -0.0032, 0.4632], ["H", "2i", 0.4833, 0.4042, 0.4353], ["H", "2i", 0.5058, 0.1186, 0.3652], ["H", "2i", 0.5092, 0.2211, 0.2074], ["H", "2i", 0.4535, 0.7746, 0.9483], ["H", "2i", 0.5225, -0.0255, 0.0922], ["O", "2i", 0.0305, 0.8977, 0.3813], ["O", "2i", 0.2018, 0.664, 0.7134], ["Br", "2i", 0.2464, 0.5675, 0.1112], ["Br", "2i", 0.3921, 0.206, 0.7366]], "relaxed_in": "r²SCAN+rVV10", "starting_structure": "a measured one from the Crystallography Open Database"}, "ground_state": {"method": "r²SCAN+rVV10", "program": "our DFT code", "energy_above_hull_meV_per_atom": 159, "magnetic_order": "none"}, "notes_on_the_results": {"notes": ["The remaining notes are on the crystal's structure and ground state.", "Its volume ends 6% smaller than in the measured structure from which it began. The calculation leaves out thermal and zero-point expansion."]}, "run_times": {"this_property": ["Our DFT code, r²SCAN+rVV10 single point with density of states (64 atoms, 60 k-points, 320-point k-mesh for the density of states): 3.4 min on 16 vCPUs (Intel Xeon)."]}}